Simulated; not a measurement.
{"step": "IrI* → Ir* + I*", "face": "Ir(111)", "about": "Part of a network of reactions for the thermal atomic layer deposition of Ir on itself. The slab was cut from the crystal at rev-vdW-DF2's lattice (a = 3.859 Å), and is 11.1 Å thick, with its lowest 67% of atoms held. In rev-vdW-DF2's tests of this slab with Cl, CO and an adatom, a finer k-mesh than the energies' moved an energy of adsorption by up to 0.02 eV (1.0%), a wider cell (where the site was the same) by 0.05 eV (2.3%), and more held layers by 0.06 eV (2.9%), where the percentages are of those energies' mean size.", "method": "Plane-wave PAW DFT in our DFT code. rev-vdW-DF2 made the structures and vibrations, from starts that learned potentials proposed, and r²SCAN+rVV10, optB88-vdW and RPBE are single points on those structures. optB88-vdW is close kin to rev-vdW-DF2, so their agreement shows little, and RPBE has no dispersion, so it binds large fragments too weakly. A star marks what is adsorbed. Each fragment is alone in its cell on a clean face, where a film that grows is crowded and rough. Energies are electronic, with no zero-point energy unless they say so. The slab is Ir96, with its lowest 64 atoms held, in a cell of 1.03 nm² by 27.5 Å, with a dipole correction. Its k-mesh is 2×2 shifted for structures and 3×3 shifted for energies, which are extrapolated from a Gaussian smearing of 0.2 eV. Each energy had a search for lower electronic states. rev-vdW-DF2's also tested for a magnet, and the other methods have spin only where it found one. Wavenumbers are with the slab held still, so by the reduced mass the stretch of a bond to one of its atoms is too low, by up to about half where that atom is much the lighter. Reactants and products are each at their lowest found, and apart, from runs that aren't among those timed here. Atoms count as bonded within 1.22 times the sum of their covalent radii plus 0.1 Å, and hollows of different stacking aren't told apart.", "search": "The learned potential PET-MAD began 18 scans and 40 guesses with the bonds half made, and refined the lowest, which it also tried at 24 other places. Another learned potential climbed from 32 copies of the lowest tops. DFT tried 2 of the lowest paths, and a lower one may exist. Moves between sites and conformers are taken to be faster than the step. One calculator jumped between all these structures, which is the likely cause of any warning on its trajectory's energy.", "known_errors": ["Against 15 barriers of small molecules on Ru, Rh, Ir and NiAl, derived from measurements (three are those of functionals that match molecular beams, one of them RPBE), the mean absolute error was 0.41 eV (46% of the mean size) in rev-vdW-DF2, 0.50 (55%) in r²SCAN+rVV10, 0.35 (39%) in optB88-vdW and 0.16 (18%) in RPBE. On average rev-vdW-DF2 put the 7 from the gas 0.56 eV (77%) too low, the 5 splittings on the surface 0.29 eV (31%) too low and the 3 recombinations 0.28 eV (22%) too high. In rev-vdW-DF2, 29 differences between them of over 0.2 eV (0.87 on average) were 58% off, and 86% had the right sign. So rev-vdW-DF2 missed our pass mark (0.2 eV and 25%, with differences under 50% off and 85% right in sign). RPBE met it. Trends between faces are barely tested. No measured case had a halogen, a precursor or a large ligand, or was on Mo or a silicide.", "In all 26 whole reactions that were checked against tabulated enthalpies (of metal halides, carbonyls and RuO₄), all four methods put the way from the gaseous precursor to the film too far uphill, by a mean 1.6 to 1.9 eV a molecule (47% to 57% of the mean size). Their spread doesn't show this error, and how it's shared among the steps is unknown.", "A random 162 steps were searched again on PET-MAD alone, about three times as hard and from another seed. In rev-vdW-DF2 its top was over 0.1 eV lower (about 14% of a typical barrier) in 24, and that much higher in 11. Only 10 of the lower ones were converged saddles that lead to the products, and those were at most 0.5 eV lower.", "As a test of the program alone, VASP made r²SCAN+rVV10 single points on the same structures for 1099 steps of smaller fragments without spin. Its barriers differed from our DFT code's by a mean 0.004 eV (0.6% of their mean size), and by at most 0.03."], "outcome": "The top is a saddle that was converged on DFT's forces, with a negative curvature along its mode. DFT relaxations from its two sides gave the structures before and after it. Those could stop at 0.05 eV/Å, so either may be a shelf and no true minimum.", "top_above_the_reactants_eV": {"rev-vdW-DF2": 0.41, "r²SCAN+rVV10": 0.41, "optB88-vdW": 0.46, "RPBE": 0.8, "range": "0.39 eV, 75% of their mean size (0.05 eV without RPBE)"}, "reaction_energy_eV": {"rev-vdW-DF2": 0.17, "r²SCAN+rVV10": 0.11, "optB88-vdW": 0.25, "RPBE": 0.58, "range": "0.47 eV, 169% of their mean size (0.14 eV without RPBE)", "signs": "agree"}, "rates": {"about": "By transition-state theory, at kT/h over the highest in free energy of the top and the two sides, with no tunnelling, diffusion or count of equivalent paths. Where two fragments meet, a constant is per site, and is to be multiplied by both coverages. The adsorbate's atoms vibrate harmonically on a rigid slab, with imaginary modes and those under 50 cm⁻¹ raised to that, which understates the entropy of what is loosely bound.", "°C": [200, 300, 400], "forward": {"rev-vdW-DF2_zero_point_change_to_the_top_eV": -0.01, "rev-vdW-DF2_prefactor_over_the_top_at_300_°C_per_s": "2.5e+12", "log10_rate_constant_per_s": {"rev-vdW-DF2": [8.1, 8.8, 9.4], "r²SCAN+rVV10": [8.2, 8.9, 9.4], "optB88-vdW": [7.6, 8.4, 9.0], "RPBE": [4.0, 5.4, 6.5], "range": [4.2, 3.5, 2.9], "range_without_RPBE": [0.6, 0.5, 0.4]}}, "backward": {"rev-vdW-DF2_zero_point_change_to_the_top_eV": -0.01, "rev-vdW-DF2_prefactor_over_the_top_at_300_°C_per_s": "3.3e+12", "log10_rate_constant_per_s": {"rev-vdW-DF2": [10.0, 10.4, 10.8], "r²SCAN+rVV10": [9.5, 10.0, 10.4], "optB88-vdW": [10.4, 10.8, 11.0], "RPBE": [10.2, 10.7, 10.9], "range": [0.9, 0.8, 0.6], "range_without_RPBE": [0.9, 0.8, 0.6]}}}, "in_rev-vdW-DF2": {"apart": {"IrI*": "Ir to 3 Ir", "Ir*": "Ir to 3 Ir", "I*": "I to 3 Ir"}, "along_the_path": {"before": {"eV_against_the_top_on_the_structures_mesh": -0.27, "parting_Ir1–I2_Å": 2.65, "bonded": "Ir to 3 Ir; I to 1 Ir"}, "top": {"eV_against_the_top_on_the_structures_mesh": 0.0, "parting_Ir1–I2_Å": 3.2, "bonded": "Ir to 3 Ir; I to 2 Ir"}, "after": {"eV_against_the_top_on_the_structures_mesh": -0.15, "parting_Ir1–I2_Å": 4.18, "bonded": "Ir to 3 Ir; I to 3 Ir"}}, "at_the_top": {"bonds_to_the_slab_Å": {"Ir1–Ir(s)": [2.42, 2.45, 2.53], "I2–Ir(s)": [2.71, 2.8]}, "own_bonds_Å": {"Ir1–I2": 3.2}, "bader_charge_e": -0.07, "bader_charges_e": {"Ir1": -0.07, "I2": -0.01}, "work_function_eV": {"clean": 5.75, "with_it": 5.04}, "d_band_centre_of_the_bonded_atoms_when_clean_eV": -2.13, "largest_move_of_a_slab_atom_Å": 0.16, "wavenumbers_cm-1": "20i 57 68 93 115 161", "structure_Å": "Ir1 0.00 0.00 1.85; I2 -1.18 -2.92 2.42; Ir(s) -1.42 -0.62 -0.01; Ir(s) 0.06 1.83 0.11; Ir(s) 1.55 -0.68 0.08; Ir(s) -2.69 -2.98 0.06; Ir(s) 0.09 -3.01 0.03"}}, "run_times": ["a search for a fragment's poses with the learned potential PET-MAD (98 atoms): 99 s on 16 vCPUs (AMD EPYC).", "a search for a step's saddles with the learned potential PET-MAD (98 atoms): 561 s on 16 vCPUs (AMD EPYC).", "rev-vdW-DF2 search for a saddle and its ends in our DFT code, with the learned potential PET-MAD choosing the steps (98 atoms): 1,128 s on 16 vCPUs (AMD EPYC).", "rev-vdW-DF2 relaxation of a slab in our DFT code (96 atoms): 58 s on 16 vCPUs (AMD EPYC).", "rev-vdW-DF2 single point on a slab in our DFT code, with a search for lower electronic states, 3 runs (96 to 98 atoms): 30 to 699 s each on 16 vCPUs (AMD EPYC).", "r²SCAN+rVV10 single point on a slab in our DFT code, with a search for lower electronic states, 2 runs (96 to 98 atoms): 206 to 360 s each on 16 vCPUs (AMD EPYC).", "optB88-vdW single point on a slab in our DFT code, with a search for lower electronic states, 2 runs (96 to 98 atoms): 52 to 107 s each on 16 vCPUs (AMD EPYC).", "RPBE single point on a slab in our DFT code, with a search for lower electronic states, 2 runs (96 to 98 atoms): 39 to 81 s each on 16 vCPUs (AMD EPYC).", "searches for saddles and their ends with a learned potential, and not DFT (98 atoms): 5 s on one shared H100.", "rev-vdW-DF2 force constants of an adsorbate by finite differences in our DFT code (98 atoms): 334 s on 16 vCPUs (AMD EPYC)."]}